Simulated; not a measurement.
{"formula": "Na3CoSc3O8", "space_group": "R-3m", "property": "relaxed structure and formation energy", "method": {"name": "r²SCAN+U (U = 2.3 eV on Co)", "program": "dft", "known_error": "On oxides and halides with a U in our tests, it missed measured formation enthalpies by 0.03 eV per atom and volumes by 1% on average. Its competing phases and elements may have used any of our builds. Put on one zero, their energies agreed within 0.13 meV per atom in nine of ten, but about one magnetic run in fifty ended in another state."}, "notes": ["A learned potential took the relaxation's first steps, and DFT finished it. No distortion of lower symmetry was looked for, except any that an order of spins or orbitals brings, so the crystal may be unstable against one.", "The hull is built from a list of measured and predicted phases of these elements, in the same method. Most of those were relaxed by a learned potential and then loosely by DFT, which in a few left the potential's cell as it was.", "The energies of the metals with a U, and of O₂, F₂ and Cl₂, each have a shift that is fitted to measured formation enthalpies.", "A label such as O1 counts that element's sites, in the structure's order.", "The formation energy is relative to bcc Na, Co's fitted energy, hcp Sc (ferromagnetic in r²SCAN, unlike the real metal; the moments lower that metal by about 40 meV per Sc atom) and O₂'s fitted energy.", "Our list of phases has no other structure of this formula, so none was compared.", "Its gap is called direct or indirect in the zone of the magnetic cell, which is twice as large as the crystal's primitive cell and folds its bands.", "In our tests on oxides, the gap in r²SCAN with a U missed measured ones by 0.5 eV on average, and was about as often too wide as too narrow.", "r²SCAN+U can choose the wrong magnetic order, or give one to a crystal that really has none."], "caution": "Some of these results are doubtful; see the notes after them.", "structure": {"cell": {"a": 6.167, "c": 16.206}, "sites": [["Na", "9d", 0.5, 0, 0.5], ["Co", "3a", 0, 0, 0], ["Sc", "9e", 0.5, 0, 0], ["O", "6c", 0, 0, 0.2661], ["O", "18h", 0.1531, 0.8469, 0.0639]], "relaxed_in": "r²SCAN+U (U = 2.3 eV on Co)", "before_relaxation": {"source": "a calculated one from the Alexandria database", "space_group": "R-3m", "cell": {"a": 6.221, "c": 16.466}, "sites": [["Na", "9d", 0.5, 0, 0.5], ["Co", "3a", 0, 0, 0], ["Sc", "9e", 0.5, 0, 0], ["O", "6c", 0, 0, 0.2666], ["O", "18h", 0.1535, 0.8465, 0.0636]]}}, "values": {"formation_energy_eV_per_atom": -2.716, "energy_above_hull_meV_per_atom": 52, "band_gap_eV": 1.77, "gap_is_direct": true, "least_direct_gap_eV": 1.77, "density_g_per_cm3": 3.65, "volume_Å3_per_atom": 11.86, "magnetic_order": "antiferromagnetic", "kind_of_order_is_decided_in_this_method": true, "net_moment_μB_per_formula_unit": 0.0, "dimensions_of_bonding": 3, "is_polar": false, "nearest_neighbours_Å": {"Co–O": 1.94, "Sc–O": 2.09, "Na–O": 2.39}, "neighbours": {"Na": "6 O (4 at 2.39 and 2 at 2.40 Å) [NaO₆ octahedron, angles 73 to 107°]", "Co": "6 O at 1.94 Å [CoO₆ octahedron, angles 86 to 94°]", "Sc": "6 O (2 at 2.09 and 4 at 2.13 Å) [ScO₆ octahedron, angles 77 to 103°]", "O1": "3 Sc at 2.09 Å and 3 Na at 2.40 Å", "O2": "1 Co at 1.94 Å, 2 Sc at 2.13 Å and 2 Na at 2.39 Å"}, "shortest_distances_of_other_pairs_Å": {"Na–Na": 3.08, "Co–Sc": 3.08, "Sc–Sc": 3.08, "Na–Co": 3.23, "Na–Sc": 3.23}, "lowest_mixture_of_other_formulas": [{"formula": "NaScO2", "space_group": "R-3m", "share_of_atoms": 0.56, "formation_energy_eV_per_atom": -3.188, "structure_is_from": "the Materials Project"}, {"formula": "Na3Co4O8", "space_group": "Fmm2", "share_of_atoms": 0.25, "formation_energy_eV_per_atom": -1.446, "structure_is_from": "the Materials Project"}, {"formula": "Sc2O3", "space_group": "Ia-3", "share_of_atoms": 0.15, "formation_energy_eV_per_atom": -3.946, "structure_is_from": "the Materials Project"}, {"formula": "NaO3", "space_group": "Imm2", "share_of_atoms": 0.04, "formation_energy_eV_per_atom": -0.729, "structure_is_from": "the Materials Project"}], "energy_above_that_mixture_meV_per_atom": 52}, "notes_on_the_results": {"notes": ["The lowest orders that were compared lie within 1 meV per magnetic atom of each other, so in this method the crystal would order only below about 10 K, if at all, unless other pairs of spins couple more strongly.", "Through its 6 O, Na shares edges with 4 Na, 2 Co and 4 Sc, and corners with 6 Sc. Through its 6 O, Co shares edges with 6 Na and 6 Sc. Through its 6 O, Sc shares edges with 4 Na, 2 Co and 4 Sc, and corners with 6 Na.", "Occupations of the d shells' natural orbitals, out of 1 for each spin, with U = 2.3 eV on Co: Co, majority 1.00 × 3, 0.58 × 2 and minority 1.00 × 2, 0.39 × 2, 0.14.", "The electrons with a U may settle in several states, and this is the lowest that a search found in this cell."]}, "run_times": {"relaxation_and_ground_state": ["The learned potential PET-OMat, first guess at the structure, which DFT may not use (15 atoms): 8 s on 4 vCPUs (Intel Xeon).", "r²SCAN+U single point, 15 runs: from 7 s (15 atoms, 4×4×4 k-mesh, light settings) to 35 s (15 atoms, 6×6×6 k-mesh, spin-polarised) on 4 vCPUs (Intel Xeon), summing to 4.8 min.", "r²SCAN+U single point, 6 runs (30 atoms, spin-polarised): from 8 s (75 k-points, light settings) to 48 s (100 k-points, light settings) on 16 vCPUs, summing to 2.7 min.", "r²SCAN+U relaxation, 3 runs (15 atoms, spin-polarised): from 16 s (100 k-points, 5 steps) to 22 s (108 k-points, 7 steps) on 16 vCPUs (Intel Xeon), summing to 55 s.", "r²SCAN+U search for the lowest filling of the orbitals, 2 runs (spin-polarised, light settings): 41 s (30 atoms, 8 k-points) and 3.4 min (15 atoms, 16 k-points) on 4 vCPUs (Intel Xeon).", "r²SCAN+U single point with band energies, 2 runs (30 atoms, 108 k-points, spin-polarised): 25 s (bands at 36 k-points) and 87 s (bands at 84 k-points) on 16 vCPUs.", "Together these used 2.1 vCPU-hours."]}}